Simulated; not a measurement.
{"formula": "CeIn2PuSe4", "space_group": "P2/m", "property": "band gap", "method": {"name": "HSE06, without phonons or spin–orbit coupling", "program": "dft", "known_error": "We have no test on such magnets, and in our tests on four magnetic dioxides of actinides HSE06 missed the measured gap by 0.3 eV on average."}, "notes": ["Whether the gap is direct is judged in the zone of the magnetic cell, which is twice as large as the crystal's primitive cell and folds its bands.", "Spin–orbit coupling, which is left out, splits the 5f bands of plutonium, and may change this gap markedly.", "HSE06 with spin–orbit coupling isn't set up here for magnets.", "The remaining notes are on the crystal's structure and ground state.", "r²SCAN leaves the 4f electron of trivalent Ce at the Fermi level, which can make an insulator a metal. A partly filled 4f shell has several states in r²SCAN, and a calculation can end in one that is up to 0.1 eV per atom above the lowest.", "A partly filled 5f shell has several states in r²SCAN, and a calculation can end in one that is up to 0.1 eV per atom above the lowest, with another gap and another ranking of the magnetic orders.", "r²SCAN puts the filled 5f levels of plutonium too high and the empty ones too low, so the real gap may be much wider than r²SCAN's. Spin–orbit coupling, which is left out, splits the 5f bands of plutonium, and may change the band gap markedly.", "r²SCAN+rVV10 can choose the wrong magnetic order, or give one to a crystal that really has none."], "caution": "The crystal's structure or ground state is in some doubt; see the notes after the results.", "values": {"band_gap_eV": 1.5, "gap_type": "direct", "least_direct_gap_eV": 1.5, "band_gap_with_spin_orbit_eV": null}, "structure": {"cell": {"a": 7.362, "b": 4.278, "c": 7.999, "beta": 108.03}, "sites": [["Ce", "1a", 0, 0, 0], ["In", "1f", 0, 0.5, 0.5], ["In", "1g", 0.5, 0, 0.5], ["Pu", "1e", 0.5, 0.5, 0], ["Se", "2m", 0.2668, 0, 0.7866], ["Se", "2n", 0.2428, 0.5, 0.216]], "relaxed_in": "r²SCAN+rVV10", "starting_structure": "a calculated one from the Alexandria database"}, "ground_state": {"method": "r²SCAN+rVV10", "program": "dft", "energy_above_hull_meV_per_atom": 86, "band_gap_eV": 0.37, "magnetic_order": "antiferromagnetic"}, "notes_on_the_results": {"notes": ["The remaining notes are on the crystal's structure and ground state.", "The ground state's moments on plutonium are the spins alone, without the orbital moments that spin–orbit coupling brings. The real moments on plutonium, and their order, may be quite different, or they may vanish.", "A further run with spin–orbit coupling ended with markedly other moments than the ground state's, which may or may not be the coupling's doing."]}, "run_times": {"this_property": ["HSE06 single point with band energies, with its SCF unconverged, 2 runs (16 atoms, 18 k-points, bands at 8 k-points, spin-polarised): 95 s to 2.8 min each on 16 vCPUs (AMD EPYC).", "PBEsol+U single point, 2 runs (16 atoms, 8 k-points, spin-polarised): 17 s to 3.3 min each on 4 vCPUs (AMD EPYC).", "PBEsol+U search for the lowest filling of the orbitals (16 atoms, 8 k-points, spin-polarised, light settings): 1.9 min on 4 vCPUs (AMD EPYC).", "HSE06 single point with band energies (16 atoms, 18 k-points, bands at 8 k-points, spin-polarised): 2.0 h on 16 vCPUs (AMD EPYC).", "Together these used 34 vCPU-hours."]}}